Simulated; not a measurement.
{"formula": "Na4FeI6F", "space_group": "F-43m", "property": "refractive index and optical absorption", "method": {"name": "r²SCAN+U+rVV10 by independent particles, moved to HSE06's gap, without excitons, local fields, phonons or spin–orbit coupling", "program": "dft", "known_error": "We have no test on magnets, and in our tests on 54 other crystals with direct gaps over 1.2 eV, it missed the refractive index measured below the gap by 3% on average."}, "notes": ["In a magnet one shift for all transitions is crude, and those within an ion's own shell, which colour many such crystals, are missing. Its magnetic order, with its orbitals, has less symmetry than the given structure, and so adds to any difference between polarisations. Domains, or warmth, would average that part out. If p, d or f levels of I form a band edge, spin–orbit coupling mixes them, which can brighten a weak or forbidden transition, though not one that parity forbids.", "Spin–orbit coupling, which is left out, narrows the band gap by an estimated 0.12 eV, and may move the onsets by as much.", "The onsets share the error of HSE06's gap. In our tests on 44 magnetic insulators of 3d metals, HSE06 missed the measured gap, mostly an edge of absorption, by 0.7 eV on average, and was usually too wide.", "The remaining notes are on the crystal's structure and ground state.", "In our tests on five chlorides and bromides, the gap in r²SCAN with a U was up to 1.5 eV too narrow. We have tested no fluoride, whose gap may be several eV too narrow.", "With spin–orbit coupling a gap in r²SCAN+U+rVV10 is usually too narrow, so it needn't be nearer the real one than the gap without.", "r²SCAN+U+rVV10 can choose the wrong magnetic order, or give one to a crystal that really has none."], "caution": "Some of these results are doubtful; see the notes after them.", "structure": {"cell": {"a": 12.411}, "sites": [["Na", "16e", 0.3512, 0.3512, 0.3512], ["Fe", "4a", 0, 0, 0], ["I", "24f", 0.2259, 0, 0], ["F", "4c", 0.25, 0.25, 0.25]], "relaxed_in": "r²SCAN+U+rVV10 (U = 2.5 eV on Fe)", "starting_structure": "a calculated one, made by putting other elements into a structure from the Materials Project or the Crystallography Open Database and relaxing it with the learned potential PET-OMat"}, "values": {"refractive_index_at_long_wavelengths": 1.87, "electronic_permittivity": 3.5, "refractive_index_at_589_nm": 2.26, "abbe_number": null, "onset_of_direct_absorption_at_1_per_μm_eV": 2.08, "onset_above_band_gap_eV": 0.3, "onset_of_direct_absorption_at_10_per_μm_eV": 2.41, "direct_absorption_at_589_nm_per_μm": 1.4, "efficiency_of_an_ideal_solar_cell_0.5_μm_thick_by_direct_absorption_percent": 18.5}, "ground_state": {"method": "r²SCAN+U+rVV10", "program": "dft", "energy_above_hull_meV_per_atom": 186, "magnetic_order": "antiferromagnetic"}, "notes_on_the_results": {"notes": ["Every transition is moved up by 0.79 eV, which makes the least direct gap 1.86 eV, as in HSE06. The band gap in HSE06 is 1.79 eV, and without phonons nothing is absorbed between the two.", "The transition across r²SCAN+U+rVV10's least direct gap is forbidden or nearly so: its Kane energy 2|p|²/m is under 0.01 eV. The first transition at that point whose mean Kane energy is 1 eV or more lies 2.24 eV higher.", "The polarisations' onsets lie close together: their spread, from where one reaches 1 per μm to where all do, is 0.04 eV.", "Up to 9 eV, the mean ε₂, smoothed by 0.1 eV, has peaks of 3.4 at 2.5 eV, 1.5 at 3.1 eV, 3.0 at 4.3 eV and 5.0 at 7.8 eV.", "Light of 589 nm lies above the direct gap, so the index there is the real part of a complex one, which we haven't tested and which can change fast with the wavelength. The mean index doesn't rise from 656 nm to 486, where it is 2.08 and 1.94, so it has no Abbe number.", "Sunlight (AM1.5G) offers 19.9 mA/cm² above the band gap of 1.79 eV, of which a film 500 nm thick on a mirror, with no reflection at its front, absorbs 13.6 by direct transitions. With only the radiative loss of a perfect absorber with that gap, a film's efficiency would be 18.5%.", "The order of its spins splits polarisations that the given structure makes alike, so the spread of the onsets is unsure, and the birefringence may owe something to that order.", "The remaining notes are on the crystal's structure and ground state.", "The ground state's band edges weren't searched for again with spin–orbit coupling, so its gap with that may be too wide."]}, "run_times": {"this_property": ["HSE06 single point with band energies (24 atoms, 8 k-points, bands at 3 k-points, spin-polarised): 2.5 min on 32 vCPUs (Intel Xeon).", "r²SCAN+U+rVV10 single point with independent-particle optics (24 atoms, 54 k-points, 330 bands, k·p interpolation between the k-points, spin-polarised): 2.1 min on 16 vCPUs (AMD EPYC).", "r²SCAN+U+rVV10 single point with independent-particle optics (24 atoms, 54 k-points, 1 k-point for the optics, 52 empty bands, spin-polarised): 99 s on 16 vCPUs (AMD EPYC).", "Together these used 2.3 vCPU-hours."]}}